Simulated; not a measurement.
{"property": "binding of a point defect to a dislocation", "host": "AlSb", "host_structure": "zinc-blende", "dislocation": "30° Shockley partial", "burgers_vector": "1/6⟨112⟩, 2.52 Å long", "line": "⟨110⟩", "glide_plane": "{111}", "core": "Al core", "form": "glide set, with its core atoms paired along the line", "defect": "S in place of Sb", "series": ["Substitutes for Sb, and its vacancy, at the 30° Shockley partial (Al core) in AlSb, by defect", "S in place of Sb at the dislocations of AlSb, by dislocation"], "definition": "The defect's energy in the perfect crystal less that at its best place found at the core, each over the same cell without it, so that a positive value means attraction. The defect is defined by the atoms added and removed, and may take any shape. The main value has the Fermi level at the middle of each method's own gap, and on each side the charge that HSE06 makes stable there, among those found. The cores' own bands keep their filling.", "cell": "A periodic cell of 576 atoms, 17.5 Å long along the line, has two straight dislocations of opposite sign, joined by a ribbon of intrinsic stacking fault. Each lies 21 Å from the nearest other, and the cell was strained to cancel its mean stress, except along the line. The two cores are chemically unlike, and can carry opposite charges, which shifts each one's electrostatic potential. One dislocation takes the defect.", "method": "Plane-wave PAW DFT in our DFT code, at 0 K, with no vibrations or spin–orbit coupling. Every run has a cutoff of 330 eV (the middle of its fade, and below the program's default for many elements), with our DFT code's larger frozen core for Sb, and Gaussian smearing of 0.01 eV. r²SCAN relaxed the structures, at its own lattice. The values in HSE06 and a dielectric-dependent r²SCAN hybrid (9.7% exact exchange, which is 1/ε∞ in r²SCAN) are single points on those. Each supercell's energy follows our DFT code's search for lower electronic states, magnetic ones included. The reference is a perfect supercell of 576 atoms with the same length along the line. Forces are under 0.02 eV/Å, at the k-point (¼, ¼, ¼). Charged cells have Kumagai and Oba's correction, with r²SCAN's static permittivity (a mean of 11.6), and the two cells are aligned by the potential at the atoms farthest from the cores. A charge counts only where our own test finds its carriers bound to the defect, and not spread through the cell or along a core. A carrier that only a hybrid's own relaxation would trap is missed.", "search": "At the core the learned potential PET-MAD made 68 relaxations, from unlike sites and from random leaps. At each charge of the main search another learned potential relaxed 48 starts. DFT relaxed 17 structures: the lowest of those and some sites picked for their strain or bonding, and at other charges its own lowest and some with a bond opened. The perfect crystal was searched likewise, with 9 in DFT.", "known_errors": "This kind of calculation missed its small check against measurements. In Si, r²SCAN binds neutral O 44% and neutral B 90% more strongly than measured, and neutral Au 53% more weakly, though measurements average over sites. A weaker check of sites, mostly against images of nitride alloys, passed with 9 of 10: in eight cases in GaN, AlN and diamond (four from one experiment) r²SCAN puts the solute on the observed side of the core, as its size alone would, and in GaN it picks the dislocation that gathers more Al, but not the one that gathers more Mg. Binding energies in other hosts, and the charge levels, are unchecked. In 15 repeats, a cell with 1.8 times the atoms changed r²SCAN's binding by 0.025 eV (3%) on average, and by up to 0.08 eV (20%) for a charged dopant in GaAs. In 5, a longer line changed it by 0.016 eV (1%) on average. In 29 random cases, two searches from different seeds, one twice as wide and neither with exchanges of atoms, gave main values within 0.05 eV in 25. For a vacancy and an interstitial in SiC they differed by 0.6 and 0.7 eV (19 and 66%). In 6 cases the energy at some charge differed by over 0.1 eV, so the other charges and the levels are less sure. On 67 bindings in 14 semiconductors, r²SCAN in VASP differed by 0.024 eV (2%) on average, and at most by 0.18 eV (43%), for Cu in InP. That leaves out five in which VASP ended in another spin state, and those in which it gave no value. In 58 tests of r²SCAN, PBEsol and RPBE on small cells, these settings gave forces within 0.5% of those at 600 eV with the default cores.", "doubts": ["A charged defect's binding here includes the electrostatic potential of a charged line, which depends on the distance to the other core, and in a real crystal on its screening."], "charge": {"at_the_core": 1, "in_the_perfect_crystal": 1}, "binding_energy_eV": {"r²SCAN": 0.6, "HSE06": 0.61, "dielectric-dependent r²SCAN hybrid": 0.62}, "agreement": "All find attraction. They span 0.02 eV, or 3% of their mean size.", "by_charge": {"+2": {"r²SCAN at the core": "leaves holes in a band", "r²SCAN in the perfect crystal": "not calculated"}, "+1": {"r²SCAN at the core": "4 Al at 2.47–2.53 Å, 0.0 μB", "r²SCAN in the perfect crystal": "4 Al at 2.53–2.54 Å, 0.0 μB", "binding_eV": {"r²SCAN": 0.6, "HSE06": 0.61}}, "0": {"r²SCAN at the core": "changes the other dislocation's bonds, probably by passing carriers to it", "r²SCAN in the perfect crystal": "4 Al at 2.52–2.54 Å, 1.0 μB"}, "−1": {"r²SCAN at the core": "changes the other dislocation's bonds, probably by passing carriers to it", "r²SCAN in the perfect crystal": "3 Al at 2.32–2.36 Å, 0.0 μB"}, "−3": {"r²SCAN at the core": "not calculated", "r²SCAN in the perfect crystal": "leaves electrons in a band"}}, "charge_levels": {"about": "Transitions between the charges that count, in eV above the perfect crystal's valence edge, so with no shallow, hydrogen-like ones. HSE06 has only the charges that r²SCAN makes stable, or nearly so, in or near its gap, at the core or in the crystal. The core's are given only within the window in which the clean core stays neutral, as judged by the clean array's bands and by opening a bond to trap two carriers.", "r²SCAN": {"crystal's_gap": 1.52, "in_the_perfect_crystal": {"+1/−1": 1.23}, "window": [0.14, 1.0], "at_the_core": "none found", "binding_eV_with_the_Fermi_level_at_the_window's_ends": [0.6, 0.6]}, "HSE06": {"crystal's_gap": 1.79, "in_the_perfect_crystal": {"+1/−1": 1.42}, "window": [0.28, 1.35], "at_the_core": "none found", "binding_eV_with_the_Fermi_level_at_the_window's_ends": [0.61, 0.61]}}, "by_place": {"about": "r²SCAN's binding at each unlike place that it relaxed, with the charge +1 there and in the perfect crystal.", "columns": ["x from the core's middle (Å)", "y", "the clean site's volume (% over the crystal's)", "nearest atoms", "binding (eV)"], "rows": [[0.1, 3.1, -0.2, "4 Al at 2.47–2.53 Å", 0.6], [0.1, 3.1, 0.3, "4 Al at 2.44–2.58 Å", 0.58], [-2.3, -0.6, -0.1, "4 Al at 2.46–2.58 Å", 0.47], [2.4, -0.6, 0.7, "4 Al at 2.46–2.59 Å", 0.43], [-1.2, 6.6, -2.4, "4 Al at 2.48–2.54 Å", 0.37], [2.3, -0.6, 9.5, "4 Al at 2.50–2.71 Å", 0.07], [-0.3, -4.3, 3.7, "3 Al at 2.37–2.44 Å", -0.01], [9.6, -11.4, 0.0, "4 Al at 2.53–2.56 Å", -0.01, "between the dislocations"]]}, "structures_in_r²SCAN": {"about": "Of the main states. Atoms are given in Å from the guest, with z along the line, and at the core y normal to {111}. The crystal's nearest neighbours are 2.68 Å apart. A Löwdin charge depends on its basis, and suits only a comparison of the two places.", "clean_core": {"period_ang": 8.74, "in_8.74_ang_of_line": {"rings_of_3_4_5_or_7_atoms": {"5": 3}, "atoms_without_their_four_usual_neighbours": {"Al bonded to 1 Al and 3 Sb": 2}}, "shortest_and_longest_bonds_ang": {"Al–Sb": [2.63, 2.77], "Al–Al": [2.62, 2.62]}, "least_and_greatest_bond_angle_deg": [86, 129]}, "at_the_core": {"ang_from_the_core's_middle": 3.1, "side": "the extra half-plane's (compressed)", "clean_site's_Voronoi_volume_percent_over_the_crystal's": -0.2, "clean_site's_neighbours": {"Al": 4}, "electron's_potential_energy_at_the_clean_site_over_the_far_atoms'_eV": 0.34, "nearest_atoms": "4 Al at 2.47–2.53 Å", "ang_off_its_site": 0.07, "host_atoms_that_moved_over_0.3_bonds": 0, "Lowdin_charge_e": -0.24, "moment_added_to_the_cell_muB": 0.0, "charge_correction_eV": 0.07, "atoms": ["S 0.00 0.00 0.00", "Al -1.12 0.71 -2.08", "Al 2.35 0.73 -0.22", "Al -1.15 0.82 2.08", "Al 0.00 -2.42 0.75", "Sb 3.64 -0.22 1.89", "Sb -3.61 -0.19 -2.00", "Sb -1.19 3.38 -2.19", "Sb 2.49 3.39 -0.19", "Al 0.05 -2.52 3.38", "Sb -1.22 3.46 2.10", "Sb 2.08 -3.65 -0.50", "Sb -3.61 -0.22 2.29", "Sb 0.05 -0.02 4.28", "Sb -2.28 -3.71 0.25", "Sb 0.05 -0.11 -4.36", "Sb 3.64 -0.17 -2.42"]}, "in_the_perfect_crystal": {"nearest_atoms": "4 Al at 2.53–2.54 Å", "ang_off_its_site": 0.0, "host_atoms_that_moved_over_0.3_bonds": 0, "Lowdin_charge_e": -0.25, "moment_added_to_the_cell_muB": 0.0, "charge_correction_eV": 0.07, "atoms": ["S 0.00 0.00 0.00", "Al 0.00 -2.53 0.00", "Al 2.39 0.84 0.00", "Al -1.20 0.84 2.08", "Al -1.20 0.84 -2.08", "Sb 1.25 -3.50 2.16", "Sb -1.23 3.52 2.14", "Sb 3.72 -0.01 2.16", "Sb -3.73 -0.01 2.14", "Sb 1.25 -3.50 -2.16", "Sb 3.72 -0.01 -2.16", "Sb -1.23 3.52 -2.14", "Sb 2.47 3.52 0.00", "Sb -3.73 -0.01 -2.14", "Sb -2.50 -3.51 0.00", "Sb 0.01 -0.01 4.32", "Sb 0.01 -0.01 -4.32"]}}, "run_times": ["r²SCAN relaxation of the host alone in the dipole's cell, with a search for lower electronic states, in our DFT code (576 atoms): 37 s on one H100.", "a search of a defect's sites and shapes, with the learned potential PET-MAD, 2 runs (576 atoms): 149 to 182 s each on 16 vCPUs (AMD EPYC).", "r²SCAN relaxation of the defect in the dipole's cell, with a search for lower electronic states, in our DFT code, 17 runs (576 atoms): 34 to 219 s each on one H100.", "relaxations with a learned potential, and not DFT, 8 runs (576 atoms): 3 to 10 s each on one shared H100.", "HSE06 single point of the defect in the dipole's cell, with a search for lower electronic states, in our DFT code, 2 runs (576 atoms): 63 to 64 s each on one H100.", "HSE06 single point of the host alone in the dipole's cell, with a search for lower electronic states, in our DFT code (576 atoms): 66 s on one H100.", "r²SCAN relaxation of carriers that the clean core traps, in the dipole's cell, with a search for lower electronic states, in our DFT code, 2 runs (576 atoms): 34 to 206 s each on one H100.", "HSE06 single point of carriers that the clean core traps, in the dipole's cell, with a search for lower electronic states, in our DFT code (576 atoms): 61 s on one H100.", "dielectric-dependent r²SCAN hybrid single point of the defect in the dipole's cell, with a search for lower electronic states, in our DFT code (576 atoms): 91 s on one H100.", "dielectric-dependent r²SCAN hybrid single point of the host alone in the dipole's cell, with a search for lower electronic states, in our DFT code (576 atoms): 89 s on one H100.", "r²SCAN relaxation of the host alone in the perfect supercell, with a search for lower electronic states, in our DFT code (576 atoms): 31 s on one H100.", "r²SCAN relaxation of the defect in the perfect supercell, with a search for lower electronic states, in our DFT code, 9 runs (576 atoms): 35 to 130 s each on one H100.", "HSE06 single point of the defect in the perfect supercell, with a search for lower electronic states, in our DFT code, 2 runs (576 atoms): 63 to 67 s each on one H100.", "HSE06 single point of the host alone in the perfect supercell, with a search for lower electronic states, in our DFT code (576 atoms): 67 s on one H100.", "dielectric-dependent r²SCAN hybrid single point of the defect in the perfect supercell, with a search for lower electronic states, in our DFT code (576 atoms): 93 s on one H100.", "dielectric-dependent r²SCAN hybrid single point of the host alone in the perfect supercell, with a search for lower electronic states, in our DFT code (576 atoms): 93 s on one H100."]}